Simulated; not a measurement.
{"material": "Fm-3m TiC(100) on P-6m2 NbN(10-10)", "family": "joints between two conductors", "design": {"substrate": "NbN P-6m2", "film": "TiC", "fit": 1}, "method": "One abrupt interface between two stoichiometric slabs in vacuum, at 0 K, with the film strained to the substrate. Indices are on the axes of each space group's standard setting. Each crystal was relaxed beforehand in r²SCAN+rVV10 in VASP. The learned potential PET-MAD ranked its faces and endings, and with D3 chose the arrangement, and but for magnetic metals and some other magnets set the film's thinning and inner displacements and each slab's far face, which DFT holds as they are. r²SCAN+rVV10 in our DFT code (PAW, 480 eV, dipole correction) relaxed up to 6 Å on each side of the interface, and the same atoms of each slab alone, for up to three pairs of endings. The values are those of the pair with the highest work of separation less the cost of its two cuts, which is the potential's less what the bare slabs gain in DFT.", "check_against_measurements": {"summary": "The works were compared with published values for 30 pairs. The 6 pairs of solid elements, whose values rest on estimated surface energies, were 0.27 J/m² off (root mean square), but the 24 of a metal on a carbide, nitride or boride, mostly measured as liquid drops and then raised by 28% (the median by which the solid metals' calculated surface energies exceed their liquids' measured surface tensions), were 1.3 J/m² too high on average, and their differences hardly beat predicting none (1.15 against 1.26 J/m²). The work functions of 41 faces, nearly all of elements, were 0.31 eV off, and 0.11 eV too low on average. Works between other compounds, and the distance, are unchecked. About a fifth of the library was added after this comparison: most of its magnets, ordered alloys and semimetals, every crystal of over 24 atoms, and those with Pr, Nd or a noble gas.", "properties": {"work of separation": {"bar": "missed, with an error in a change of 1.18 J/m², against a bar of 0.45 and 1.44 for predicting no change", "least_change_taken_as_resolved": "1.45 J/m²"}, "contact potential": {"bar": "missed, with an error in a change of 0.41 eV, against a bar of 0.30 and 0.82 for predicting no change", "least_change_taken_as_resolved": "0.45 eV"}}}, "warnings": ["Nothing tests how far the two crystals would react in time, or whether this interface could be grown. Other faces, endings or oxygen contents can give very different values."], "substrate": {"formula": "NbN", "space_group": "P-6m2", "lattice_lengths_A": [2.948, 2.948, 2.873], "face": "(10-10)", "cells_in_the_ending": 1, "outer_planes_before_relaxing": "N, Nb at 0.9 Å, N at 2.6 Å", "on_the_relaxed_bare_face": "each element's outermost atom lies at a depth of 0.0 Å for N and 0.6 Å for Nb", "bare_work_function_eV": 5.61}, "film": {"formula": "TiC", "space_group": "Fm-3m", "lattice_lengths_A": [4.326, 4.326, 4.326], "face": "(100)", "cells_in_the_ending": 1, "outer_planes_before_relaxing": "TiC, TiC at 2.2 Å", "on_the_relaxed_bare_face": "each element's outermost atom lies at a depth of 0.0 Å for C and 0.1 Å for Ti", "note": "The lattice lengths are the unstrained crystal's, and the bare levels the strained film's.", "bare_work_function_eV": 4.63}, "fit": "8 cells of TiC(100) on 9 of NbN(10-10), with [010] along [0001], in 76.2 Å² and 186 atoms; the film is strained by +2.2% and −0.4% in the plane and −0.2% along its normal", "values": {"work_of_separation_J_per_m2": 1.25, "shortest_distance_across_A": 1.42, "contact_potential_eV": -0.98}, "standard_errors": {}, "definitions": {"work_of_separation_J_per_m2": "The energy to part the interface into two relaxed slabs, with the film still strained.", "shortest_distance_across_A": "The shortest distance between an atom of the substrate and one of the film.", "contact_potential_eV": "The film's work function less the substrate's, on the bare faces that join."}, "search": ["the learned potential PET-MAD, with D3's dispersion, relaxed 32 placings, and has a work of separation of 1.58 J/m² for this one", "NbN ends, before relaxing and in one cell of its face, in N, Nb at 0.9 Å, N at 2.6 Å", "TiC ends, before relaxing and in one cell of its face, in TiC, TiC at 2.2 Å"], "other_endings": [], "bonding": "shortest distance across 1.42 Å (C–N, the film's atom first); contacts within 1.17 times their covalent radii and 0.7 Å of both atoms' shortest: C–N 2.6 per nm² at 1.42 Å, Ti–N 7.9 per nm² at 2.09–2.44 Å, Ti–Nb 2.6 per nm² at 3.10 Å", "structure": {"cell_A": [[8.618, 0.0, 0.0], [0.0, 8.844, 0.0], [0.0, 0.0, 38.4]], "symbols": "Nb N Nb N Nb N Nb N Nb N Nb N Nb N Nb N Nb N Nb N Nb N Nb N Nb N Nb N Nb N Nb N Nb N Nb N Nb N Nb N Nb N Nb N Nb N Nb N Nb N Nb N Nb N Nb N Nb N Nb N Nb N Nb N Nb N Nb N Nb N Nb N Nb N Nb N Nb N Nb N Nb N Nb N Nb N Nb N Nb N Ti C Ti C Ti C Ti C Ti C Ti C Ti C Ti C Ti C Ti C Ti C Ti C Ti C Ti C Ti C Ti C Ti C Ti C Ti C Ti C Ti C Ti C Ti C Ti C Ti C Ti C Ti C Ti C Ti C Ti C Ti C Ti C Ti C Ti C Ti C Ti C Ti C Ti C Ti C Ti C Ti C Ti C Ti C Ti C Ti C Ti C Ti C Ti C", "substrate_atoms": 90, "positions_from_the_learned_potential_A": [[8.62, 2.95, 7.33], [1.43, 1.47, 8.17], [8.62, 1.47, 9.85], [1.43, 8.84, 10.71], [0.0, 2.95, 12.42], [1.44, 1.47, 13.27], [0.0, 1.47, 14.98], [1.44, 8.84, 15.81], [0.0, 0.01, 17.6], [1.44, 1.47, 18.19], [8.62, 5.89, 7.33], [1.43, 4.42, 8.17], [8.62, 4.42, 9.85], [1.43, 2.95, 10.71], [0.0, 5.9, 12.42], [1.44, 4.42, 13.27], [0.0, 4.42, 14.97], [1.43, 2.95, 15.81], [0.01, 2.94, 17.5], [1.5, 4.45, 18.17], [8.62, 8.84, 7.33], [1.43, 7.37, 8.17], [8.62, 7.37, 9.85], [1.43, 5.9, 10.71], [0.0, 8.84, 12.42], [1.44, 7.37, 13.27], [8.62, 7.37, 14.98], [1.44, 5.9, 15.8], [0.02, 5.86, 17.53], [1.37, 7.35, 18.17], [2.87, 2.95, 7.33], [4.31, 1.47, 8.17], [2.87, 1.47, 9.85], [4.31, 8.84, 10.71], [2.87, 2.95, 12.42], [4.31, 1.47, 13.27], [2.88, 1.48, 14.98], [4.3, 0.0, 15.81], [2.86, 0.01, 17.5], [4.33, 1.55, 18.19], [2.87, 5.89, 7.33], [4.31, 4.42, 8.17], [2.87, 4.42, 9.85], [4.31, 2.95, 10.71], [2.87, 5.9, 12.42], [4.31, 4.42, 13.27], [2.88, 4.42, 14.98], [4.32, 2.97, 15.83], [2.87, 2.94, 17.6], [4.34, 4.45, 18.43], [2.87, 8.84, 7.33], [4.31, 7.37, 8.17], [2.87, 7.37, 9.85], [4.31, 5.9, 10.71], [2.87, 8.84, 12.42], [4.31, 7.37, 13.27], [2.88, 7.37, 14.97], [4.31, 5.89, 15.83], [2.86, 5.93, 17.53], [4.32, 7.36, 18.16], [5.75, 2.95, 7.33], [7.18, 1.47, 8.17], [5.74, 1.47, 9.85], [7.18, 8.84, 10.71], [5.75, 2.95, 12.42], [7.18, 1.47, 13.27], [5.75, 1.47, 14.98], [7.17, 8.83, 15.84], [5.72, 0.02, 17.53], [7.16, 1.4, 18.19], [5.75, 5.89, 7.33], [7.18, 4.42, 8.17], [5.74, 4.42, 9.85], [7.18, 2.95, 10.71], [5.75, 5.9, 12.42], [7.18, 4.42, 13.27], [5.75, 4.43, 14.98], [7.19, 2.94, 15.81], [5.77, 2.93, 17.53], [7.17, 4.44, 18.17], [5.75, 8.84, 7.33], [7.18, 7.37, 8.17], [5.74, 7.37, 9.85], [7.18, 5.9, 10.71], [5.75, 8.84, 12.42], [7.18, 7.37, 13.27], [5.75, 7.37, 14.98], [7.18, 5.91, 15.83], [5.75, 5.9, 17.58], [7.16, 7.35, 18.42], [2.51, 7.01, 30.98], [2.51, 0.37, 31.07], [2.51, 0.37, 28.9], [2.51, 7.01, 28.91], [2.51, 7.01, 26.76], [2.51, 0.37, 26.77], [2.51, 0.38, 24.62], [2.52, 7.0, 24.61], [2.53, 6.98, 22.49], [2.51, 0.38, 22.47], [2.46, 0.42, 20.47], [2.53, 6.97, 20.38], [6.82, 7.01, 30.98], [6.82, 0.37, 31.07], [6.82, 0.37, 28.9], [6.82, 7.01, 28.91], [6.82, 7.01, 26.76], [6.82, 0.37, 26.77], [6.82, 0.37, 24.61], [6.82, 7.0, 24.58], [6.82, 7.0, 22.45], [6.82, 0.36, 22.45], [6.86, 0.51, 20.33], [6.83, 7.02, 19.81], [0.36, 4.79, 30.98], [0.36, 7.01, 31.07], [0.36, 7.01, 28.9], [0.36, 4.79, 28.91], [0.36, 4.8, 26.76], [0.36, 7.01, 26.77], [0.36, 7.01, 24.61], [0.35, 4.8, 24.61], [0.34, 4.83, 22.49], [0.35, 7.01, 22.44], [0.47, 7.05, 20.32], [0.34, 4.83, 20.38], [2.51, 2.58, 30.98], [2.51, 4.8, 31.07], [2.51, 4.8, 28.9], [2.51, 2.58, 28.91], [2.51, 2.59, 26.76], [2.51, 4.8, 26.77], [2.52, 4.8, 24.61], [2.52, 2.59, 24.62], [2.54, 2.62, 22.49], [2.52, 4.79, 22.45], [2.4, 4.75, 20.32], [2.54, 2.62, 20.37], [4.67, 4.79, 30.98], [4.67, 7.01, 31.07], [4.67, 7.01, 28.9], [4.67, 4.79, 28.91], [4.67, 4.8, 26.76], [4.67, 7.01, 26.77], [4.67, 7.0, 24.6], [4.67, 4.8, 24.58], [4.67, 4.81, 22.45], [4.7, 6.98, 22.41], [4.56, 7.13, 20.22], [4.66, 4.78, 19.82], [6.82, 2.58, 30.98], [6.82, 4.8, 31.07], [6.82, 4.8, 28.9], [6.82, 2.58, 28.91], [6.82, 2.59, 26.76], [6.82, 4.8, 26.77], [6.82, 4.8, 24.6], [6.82, 2.59, 24.61], [6.8, 2.61, 22.49], [6.79, 4.83, 22.41], [6.93, 4.67, 20.22], [6.8, 2.6, 20.37], [0.36, 0.37, 30.98], [0.36, 2.58, 31.07], [0.36, 2.59, 28.9], [0.36, 0.37, 28.91], [0.36, 0.37, 26.76], [0.36, 2.58, 26.77], [0.36, 2.59, 24.62], [0.36, 0.37, 24.62], [0.33, 0.34, 22.49], [0.36, 2.58, 22.47], [0.4, 2.54, 20.47], [0.33, 0.34, 20.36], [4.67, 0.37, 30.98], [4.67, 2.58, 31.07], [4.67, 2.59, 28.9], [4.67, 0.37, 28.91], [4.67, 0.37, 26.76], [4.67, 2.58, 26.77], [4.67, 2.59, 24.61], [4.67, 0.37, 24.61], [4.69, 0.35, 22.49], [4.67, 2.59, 22.45], [4.62, 2.46, 20.33], [4.69, 0.36, 20.37]], "relaxed_positions_A": [[8.62, 2.95, 7.33], [1.43, 1.47, 8.17], [8.62, 1.47, 9.85], [1.43, 8.84, 10.71], [0.0, 2.95, 12.42], [1.44, 1.47, 13.27], [0.0, 1.47, 14.97], [1.44, 8.84, 15.82], [0.01, 0.02, 17.55], [1.44, 1.47, 18.17], [8.62, 5.89, 7.33], [1.43, 4.42, 8.17], [8.62, 4.42, 9.85], [1.43, 2.95, 10.71], [0.0, 5.9, 12.42], [1.44, 4.42, 13.27], [0.0, 4.42, 14.97], [1.44, 2.95, 15.82], [0.01, 2.95, 17.53], [1.53, 4.44, 18.17], [8.62, 8.84, 7.33], [1.43, 7.37, 8.17], [8.62, 7.37, 9.85], [1.43, 5.9, 10.71], [0.0, 8.84, 12.42], [1.44, 7.37, 13.27], [8.62, 7.37, 14.97], [1.44, 5.9, 15.81], [0.02, 5.87, 17.53], [1.35, 7.35, 18.17], [2.87, 2.95, 7.33], [4.31, 1.47, 8.17], [2.87, 1.47, 9.85], [4.31, 8.84, 10.71], [2.87, 2.95, 12.42], [4.31, 1.47, 13.27], [2.87, 1.48, 14.97], [4.3, 0.01, 15.81], [2.86, 0.0, 17.53], [4.33, 1.57, 18.18], [2.87, 5.89, 7.33], [4.31, 4.42, 8.17], [2.87, 4.42, 9.85], [4.31, 2.95, 10.71], [2.87, 5.9, 12.42], [4.31, 4.42, 13.27], [2.87, 4.42, 14.97], [4.31, 2.96, 15.83], [2.86, 2.93, 17.55], [4.34, 4.45, 18.26], [2.87, 8.84, 7.33], [4.31, 7.37, 8.17], [2.87, 7.37, 9.85], [4.31, 5.9, 10.71], [2.87, 8.84, 12.42], [4.31, 7.37, 13.27], [2.87, 7.37, 14.97], [4.31, 5.89, 15.82], [2.85, 5.93, 17.53], [4.32, 7.35, 18.18], [5.75, 2.95, 7.33], [7.18, 1.47, 8.17], [5.74, 1.47, 9.85], [7.18, 8.84, 10.71], [5.75, 2.95, 12.42], [7.18, 1.47, 13.27], [5.75, 1.47, 14.97], [7.18, 8.83, 15.83], [5.72, 0.02, 17.52], [7.16, 1.38, 18.18], [5.75, 5.89, 7.33], [7.18, 4.42, 8.17], [5.74, 4.42, 9.85], [7.18, 2.95, 10.71], [5.75, 5.9, 12.42], [7.18, 4.42, 13.27], [5.75, 4.42, 14.97], [7.19, 2.94, 15.81], [5.77, 2.93, 17.52], [7.17, 4.44, 18.18], [5.75, 8.84, 7.33], [7.18, 7.37, 8.17], [5.74, 7.37, 9.85], [7.18, 5.9, 10.71], [5.75, 8.84, 12.42], [7.18, 7.37, 13.27], [5.74, 7.37, 14.97], [7.18, 5.9, 15.82], [5.75, 5.9, 17.52], [7.15, 7.35, 18.26], [2.51, 7.0, 31.08], [2.51, 0.37, 31.18], [2.51, 0.37, 29.0], [2.51, 7.0, 29.02], [2.51, 7.01, 26.86], [2.51, 0.37, 26.87], [2.52, 0.37, 24.72], [2.52, 7.0, 24.7], [2.54, 6.98, 22.58], [2.52, 0.37, 22.58], [2.47, 0.41, 20.58], [2.52, 7.03, 20.45], [6.82, 7.0, 31.08], [6.82, 0.37, 31.18], [6.82, 0.37, 29.0], [6.82, 7.0, 29.02], [6.82, 7.01, 26.86], [6.82, 0.37, 26.87], [6.82, 0.38, 24.72], [6.82, 7.0, 24.68], [6.8, 6.98, 22.65], [6.81, 0.35, 22.54], [6.87, 0.49, 20.43], [6.92, 7.13, 19.64], [0.36, 4.79, 31.08], [0.36, 7.0, 31.18], [0.36, 7.01, 29.0], [0.36, 4.79, 29.02], [0.36, 4.79, 26.86], [0.36, 7.0, 26.87], [0.36, 7.0, 24.72], [0.35, 4.8, 24.7], [0.33, 4.82, 22.58], [0.34, 7.0, 22.53], [0.46, 7.06, 20.42], [0.34, 4.77, 20.44], [2.51, 2.58, 31.08], [2.51, 4.79, 31.18], [2.51, 4.79, 29.0], [2.51, 2.58, 29.02], [2.51, 2.58, 26.86], [2.51, 4.79, 26.87], [2.51, 4.8, 24.72], [2.52, 2.59, 24.72], [2.53, 2.61, 22.6], [2.53, 4.8, 22.53], [2.41, 4.74, 20.42], [2.52, 2.59, 20.47], [4.67, 4.79, 31.08], [4.67, 7.0, 31.18], [4.67, 7.01, 29.0], [4.67, 4.79, 29.02], [4.67, 4.79, 26.86], [4.67, 7.0, 26.87], [4.66, 7.01, 24.73], [4.67, 4.8, 24.68], [4.68, 4.81, 22.65], [4.7, 6.97, 22.5], [4.56, 7.15, 20.25], [4.57, 4.67, 19.64], [6.82, 2.58, 31.08], [6.82, 4.79, 31.18], [6.82, 4.79, 29.0], [6.82, 2.58, 29.02], [6.82, 2.58, 26.86], [6.82, 4.79, 26.87], [6.83, 4.79, 24.73], [6.82, 2.59, 24.7], [6.79, 2.61, 22.58], [6.79, 4.83, 22.5], [6.93, 4.65, 20.26], [6.84, 2.59, 20.44], [0.36, 0.37, 31.08], [0.36, 2.58, 31.18], [0.36, 2.58, 29.0], [0.36, 0.37, 29.02], [0.36, 0.37, 26.86], [0.36, 2.58, 26.87], [0.35, 2.59, 24.72], [0.35, 0.37, 24.72], [0.33, 0.34, 22.6], [0.35, 2.59, 22.58], [0.4, 2.54, 20.58], [0.34, 0.36, 20.47], [4.67, 0.37, 31.08], [4.67, 2.58, 31.18], [4.67, 2.58, 29.0], [4.67, 0.37, 29.02], [4.67, 0.37, 26.86], [4.67, 2.58, 26.87], [4.67, 2.58, 24.72], [4.67, 0.37, 24.7], [4.69, 0.34, 22.58], [4.67, 2.61, 22.54], [4.62, 2.47, 20.43], [4.65, 0.37, 20.44]], "largest_force_eV_per_A": 0.046}, "run_times": ["structure search with the learned potential PET-MAD and D3 (186 atoms): 279 s on 16 vCPUs (AMD EPYC).", "r²SCAN+rVV10 relaxation of a slab in our DFT code, 3 runs (90 to 186 atoms): 35 to 364 s each on 16 vCPUs (Intel Xeon).", "r²SCAN+rVV10 single point of a slab in our DFT code, 3 runs (90 to 186 atoms): 36 to 490 s each on 16 vCPUs (Intel Xeon)."]}